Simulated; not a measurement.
{"formula": "EuMnH5", "space_group": "Pnma", "property": "electric field gradients and quadrupole couplings", "method": {"name": "r²SCAN", "program": "dft", "known_error": "In our tests on 74 crystals, none a known magnet or with a U, 83 quadrupole couplings lay typically 10% from the measured ones, but small ones can be far off, and in four salts with nearly degenerate d orbitals Fe's Mössbauer splittings were mostly 1.6 to 3 times too large."}, "notes": ["The gradients are for atoms at rest. Vzz is the tensor's principal value of largest size. A coupling is the size of eQVzz/h, for the isotope's tabulated quadrupole moment Q (Stone, IAEA, INDC(NDS)-0833, 2021). A site's number counts its element's sites in the structure's order.", "Spin–orbit coupling is left out, which can move the gradients at and beside Eu. In our tests it moved some heavy elements' by next to nothing, and Bi's in Bi₂Se₃ by over half.", "We haven't compared a gradient at Eu with measurement, so the known error doesn't cover it.", "The gradients are those of the magnetic state, whose order, uneven filling of the orbitals or slight distortion can give a site a gradient or an asymmetry that the structure's symmetry forbids. Where it makes a site's atoms differ, the largest is given. An NQR line leaves out the hyperfine field of that order, which would split it.", "Our tests had no ²H.", "The remaining notes are on the crystal's structure and ground state.", "r²SCAN can make the volume of a compound of divalent Eu 5% too small.", "r²SCAN can give a metal moments that are too large, or that the real one lacks, and can choose the wrong order."], "caution": "Some of these results are doubtful; see the notes after them.", "structure": {"cell": {"a": 4.344, "b": 4.81, "c": 11.607}, "sites": [["Eu", "4c", 0.238, 0.25, 0.1015], ["Mn", "4c", 0.2083, 0.25, 0.8222], ["H", "4c", 0.4273, 0.25, 0.5891], ["H", "8d", 0.0101, 0.5329, 0.2534], ["H", "8d", 0.2028, 0.5097, 0.4175]], "relaxed_in": "r²SCAN", "starting_structure": "a guess, made by putting other elements into another crystal's structure, and relaxing or resizing it with learned potentials"}, "values": {"sites": {"Eu": {"Vzz_1e21_V_per_m2": 4.82, "asymmetry": 0.29, "isotope": "151Eu", "quadrupole_coupling_size_MHz": 105, "highest_NQR_line_MHz": 31.1}, "Mn": {"Vzz_1e21_V_per_m2": 5.59, "asymmetry": 0.16, "Vzz_axis": "at 14° to the line to its nearest atom, an H", "isotope": "55Mn", "quadrupole_coupling_size_MHz": 44.6, "highest_NQR_line_MHz": 13.3}, "H1": {"Vzz_1e21_V_per_m2": 0.84, "asymmetry": 0.31, "isotope": "2H", "quadrupole_coupling_size_MHz": 0.058, "highest_NQR_line_MHz": 0.048}, "H2": {"Vzz_1e21_V_per_m2": 0.49, "asymmetry": 0.84, "isotope": "2H", "quadrupole_coupling_size_MHz": 0.034, "highest_NQR_line_MHz": 0.032}, "H3": {"Vzz_1e21_V_per_m2": 0.77, "asymmetry": 0.32, "isotope": "2H", "quadrupole_coupling_size_MHz": 0.053, "highest_NQR_line_MHz": 0.044}}}, "ground_state": {"method": "r²SCAN", "program": "dft", "energy_above_hull_meV_per_atom": 0, "magnetic_order": "ferrimagnetic", "kind_of_order_is_decided_in_this_method": false}, "notes_on_the_results": {"notes": ["By Löwdin's projections, Mn's d orbitals hold 5.85 electrons, and dxy + dx²−y² − (dxz + dyz)/2 − dz² is +0.31, with z along the axis of Vzz. These counts move charge from anions to cations, so they compare only between sites with like neighbours, and to about 0.03 electron. A positive imbalance makes Vzz more positive, but uneven p orbitals, which aren't counted, often outweigh it.", "At Eu, H1, H2 and H3, a coarser mesh of k-points may change the gradient by up to a quarter, or by 0.04 × 10²¹ V/m² where it is small.", "Where the asymmetry is near 1, Vzz's sign and axis say little.", "The remaining notes are on the crystal's structure and ground state.", "The magnetic order is undecided, since the lowest states are too close to rank with confidence.", "r²SCAN puts europium's filled 4f states too high, which often closes a gap, and then makes its magnetic order unreliable. In that functional the crystal's electrons nearly fill whole bands, so the real one may well be a semiconductor."]}, "run_times": {"this_property": ["r²SCAN single point with electric field gradients, 2 runs (28 atoms, spin-polarised): 29 s (210 k-points) and 47 s (432 k-points) on 16 vCPUs (AMD EPYC).", "r²SCAN single point (28 atoms, 336 k-points, spin-polarised): 1.9 min on 16 vCPUs (Intel Xeon).", "Together these used 50 vCPU-minutes."]}}